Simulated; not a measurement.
{"formula": "Ru4RhAl5", "space_group": "P4/mmm", "property": "optical response and colour of a metal", "method": {"name": "r²SCAN", "program": "dft", "known_error": "In our tests on 21 metals, its reflectance near 633 nm missed the measured one by 4 percentage points in the median, but by 19 to 28 in copper, TiN and AuAl₂, and in an earlier test by 38 in VN."}, "notes": ["The spectrum is that of independent particles, without local fields or spin–orbit coupling. The free electrons' damping isn't calculated, but taken as 0.1 eV. The transitions between bands are smeared by 0.1 eV, and their lifetimes, which would smooth peaks and dips, are left out.", "A reflectance is a flat surface's at normal incidence, and the colour is that of its mirror reflection in daylight. They and ε are means over polarisations. The film is free-standing and has that mean ε, and the sunlight is AM1.5G. The sphere is far smaller than the wavelength, and a value for a range is a mean over photon energy. The dip is the lowest clear local minimum from 390 to 750 nm, and its place is only rough.", "The lowest plasmon is taken as the first energy at which ε₁ rises through zero with an ε₂ under 2, or under 5 if that zero is sharp. The strongest peak of energy loss can lie far higher. Over 8 eV ε₁ often grazes zero, so the plasmon can be many eV wide, and another zero could have counted. Its energy hasn't been tested against measurement."], "structure": {"cell": {"a": 2.979, "c": 14.926}, "sites": [["Ru", "2g", 0, 0, 0.2], ["Ru", "2g", 0, 0, 0.4001], ["Rh", "1a", 0, 0, 0], ["Al", "1d", 0.5, 0.5, 0.5], ["Al", "2h", 0.5, 0.5, 0.1024], ["Al", "2h", 0.5, 0.5, 0.3]], "relaxed_in": "r²SCAN", "starting_structure": "a calculated one from the Alexandria database"}, "values": {"unscreened_plasma_energy_of_free_electrons_eV": 6.61, "least_unscreened_plasma_energy_over_polarisations_eV": 5.66, "polarisation_of_plasmon_and_onset": "across c", "lowest_plasmon_eV": 23.16, "interband_onset_eV": null, "reflectance_percent": {"450 nm": 38, "550 nm": 31, "633 nm": 46, "650 nm": 52}, "permittivity_at_633_nm": {"ε1": -2.7, "ε2": 5.5}, "dip_in_reflectance": {"wavelength_nm": 530, "reflectance_percent": 31}, "interband_ε2": {"0.5 eV": 41, "0.75 eV": 11, "1 eV": 6.7, "1.25 eV": 5.8, "1.5 eV": 5.0, "2 eV": 5.0, "3 eV": 10, "5 eV": 5.6}, "plasmonic_quality_−ε1/ε2_at_633_nm": 0.5, "colour_CIELAB": {"L*": 65, "a*": 12, "b*": -4, "C*": 13}, "sunlight_absorbed_by_an_opaque_piece_percent": 35, "daylight_through_a_10_nm_film_percent": 53, "width_of_hyperbolic_range_eV": 0.0, "absorption_of_a_small_sphere_in_water_um2_per_um3": {"400 to 700 nm": 24, "700 to 1350 nm": 6.0}, "mean_interband_ε2_from_800_to_2500_nm": 11}, "ground_state": {"method": "r²SCAN", "program": "dft", "energy_above_hull_meV_per_atom": 7, "magnetic_order": "none"}, "notes_on_the_results": {"notes": ["The free electrons' plasma energy is 6.61 eV (7.0 across c and 5.7 along c). The plasmon is given for light polarised across c, where the crystal conducts best. That polarisation's ε₁ first rises through zero at 2.19 eV, but with an ε₂ of 6.4 that is too damped to count as a plasmon. The lowest zero that is sharp, or has little loss, is the plasmon at 23.16 eV.", "Up to 8 eV, the mean ε₂ of the transitions between bands has local peaks of 10 at 3.2 eV and 9.4 at 7.2 eV. For light polarised across c, the ε₂ of the transitions between bands is already over 1 at 0.3 eV, the lowest energy that is looked at, so no onset is given. A clear window, in which it stays under 1 just above the plasmon, is looked for only where the plasmon lies under 5 eV.", "At 633 nm, depending on the polarisation, it reflects 48% across c and 42% along c, a contrast of 6 points.", "Between 0.5 and 5 eV, a small sphere of it in water absorbs with its most prominent peak at 1.91 eV, where its cross-section for each volume is 40 μm² per μm³ and ε is −3.2 + 3.8i for the polarisation that absorbs most. By 5 eV that cross-section has risen further, to 75. The sphere's plasmon needs ε₁ near −3.5 and a small ε₂.", "From 4.19 eV to 4.33 eV, ε₁ is negative for one polarisation and positive for another, and that is the widest of several such stretches. But to count as hyperbolic it has to be larger in size than ε₂ in both, and no such range is 0.05 eV wide. Within that stretch it comes nearest at 4.25 eV, where ε is −0.28 + 9.2i across c and 0.29 + 10i along c."]}, "run_times": {"this_property": ["r²SCAN single point with independent-particle optics (10 atoms, 400 k-points, 117 bands, k·p interpolation between the k-points): 98 s on 4 vCPUs (AMD EPYC)."]}}